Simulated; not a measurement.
{"formula": "AgZnAsO4", "space_group": "I-4", "property": "dielectric response", "method": {"name": "r²SCAN perturbation theory, at 0 K", "program": "dft", "known_error": "In our tests against measurements, in r²SCAN, electronic permittivities under 5, in transition metals' compounds, were typically 10% off (4 crystals), and static ones under 20 were 4% off (85, mostly measured at room temperature)."}, "notes": ["In our tests on crystals that have gaps under 1.5 eV and no Pb or Bi, the electronic permittivity was up to 40% off.", "The indices and the reflectance, at normal incidence, hold well below the gap and above the vibrations, and the polarisability is by Clausius and Mossotti's relation. A single permittivity is a mean over directions, and the single index and the reflectance follow from the mean electronic permittivity. The principal indices are listed lowest first, and the birefringence is their spread.", "Tensors have x along a and y in the plane of a and b, and a Born tensor is that of the atom at its site's listed position, with a row for each direction of the field.", "The listed frequencies are harmonic, at Γ and transverse, with each degenerate set given once. Stability away from Γ wasn't calculated.", "The static permittivity is for a cell that keeps its shape, so it leaves out any part from a piezoelectric strain.", "The remaining notes are on the crystal's structure and ground state.", "r²SCAN puts Cu's and Ag's filled d levels too high, so such a compound's gap is typically 0.8 to 1.5 eV too narrow, and can close."], "values": {"static_permittivity": 7.72, "electronic_permittivity": 3.45, "ionic_permittivity": 4.27, "refractive_index": 1.86, "principal_refractive_indices": [1.814, 1.878, 1.878], "birefringence": 0.064, "reflectance_below_the_gap": 0.09, "electronic_polarisability_Å3_per_formula_unit": 10.9, "static_permittivity_tensor": [[7.13, 0, 0], [0, 7.13, 0], [0, 0, 8.89]], "electronic_permittivity_tensor": [[3.53, 0, 0], [0, 3.53, 0], [0, 0, 3.29]], "born_charges_e": [{"site": "Ag", "mean": 1.33, "tensor": [[1.5, 0.07, 0], [-0.07, 1.5, 0], [0, 0, 1.0]]}, {"site": "Zn", "mean": 2.22, "tensor": [[2.12, 0.25, 0], [-0.25, 2.12, 0], [0, 0, 2.42]]}, {"site": "As", "mean": 3.45, "tensor": [[3.59, -0.43, 0], [0.43, 3.59, 0], [0, 0, 3.18]]}, {"site": "O", "mean": -1.75, "tensor": [[-1.51, -0.37, 0.01], [-0.43, -2.09, 0.63], [0.04, 0.6, -1.65]]}], "infrared_active_frequencies_cm-1": [54, 71, 181, 194, 235, 360, 451, 464, 784, 800], "permittivity_that_each_adds": [0.68, 0.41, 0.78, 0.91, 0.24, 0.21, 0.04, 0.5, 0.16, 0.35], "other_optical_frequencies_cm-1": [274, 402, 831], "highest_polar_longitudinal_frequency_cm-1": 865}, "structure": {"cell": {"a": 5.048, "c": 8.002}, "sites": [["Ag", "2a", 0, 0, 0], ["Zn", "2c", 0, 0.5, 0.25], ["As", "2b", 0, 0, 0.5], ["O", "8g", 0.1661, 0.2216, 0.3805]], "relaxed_in": "r²SCAN", "starting_structure": "a calculated one from the Alexandria database"}, "ground_state": {"method": "r²SCAN", "program": "dft", "energy_above_hull_meV_per_atom": 19, "magnetic_order": "none"}, "notes_on_the_results": {"notes": ["Of the 4.27 that the ions add to the mean permittivity, 0.91 comes from the vibration at 194 cm⁻¹ (kinetic energy 61% O, 17% Ag and 13% As), 0.78 from that at 181 cm⁻¹ (60% Zn and 31% O) and 0.68 from that at 54 cm⁻¹ (65% Ag, 16% As and 10% O). The polar vibrations' mean frequency, weighted by what each adds and taken over inverse squares, is 107 cm⁻¹.", "The lowest optical vibration's kinetic energy is 65% Ag, 16% As and 10% O, and the highest one's 100% O."]}, "run_times": {"this_property": ["r²SCAN DFPT Γ-point phonons, permittivity and Born charges with their ground state (7 atoms, 144 k-points, further k-points of its own for the field's response): 30 s on 16 vCPUs (AMD EPYC)."]}}